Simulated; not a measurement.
{"formula": "AuTaTe5", "space_group": "Cmcm", "property": "surface energy and work function", "of": {"face": "(0 4 1)", "terminations": ["Te (out of TaTe), with Te at 0.64 Å, Au at 0.92 Å, Te at 1.32 Å, Te at 1.48 Å, Ta (out of TaTe) at 1.79 Å and AuTe2 at 2.60 Å beneath it as cut", "Te (out of TaTe), with Te at 0.64 Å, Te at 1.32 Å, Te at 1.48 Å, Ta (out of TaTe) at 1.79 Å and AuTe2 at 2.60 Å beneath it as cut"]}, "method": {"name": "r²SCAN+rVV10 on a slab", "program": "dft", "known_error": "In our r²SCAN tests, work functions were 0.2 eV too low on average and up to 0.7 (37 faces of 16 crystals), and five elements' mean surface energies within 21% of measurement; compounds' are untested."}, "notes": ["The surface stress is rough: in our test on one face of a metal, it went from 0.8 to 1.9 N/m with the mesh and the thickness.", "Layers, chains or molecules can stay where the learned potential left them, with forces under the limit, so the outer atoms' moves are unsure.", "The cut isn't flat, but goes round some atoms.", "The cut breaks 2.4 Au–Te (2.76 to 2.85 Å) bonds per nm², for the two new faces together.", "The slab's two sides differ, so its energy and stress are their means, and any pair of numbers is in the order of the terminations.", "The slab is bare and stoichiometric. A learned potential (PET-OMat) chose its cut and starting positions, from which r²SCAN+rVV10 relaxed it, with its middle held. A reconstruction may have been missed, and no other thickness was tried.", "The values leave out spin–orbit coupling."], "values": {"mean_surface_energy_J_per_m2": 0.3, "work_function_eV": [4.5, 4.62], "mean_tensile_surface_stress_averaged_over_directions_N_per_m": 0.1, "outer_atoms_move_out_from_slab_middle_A": [{"Te": -0.02}, {"Te": -0.41}]}, "structure": {"cell": {"a": 3.803, "b": 13.762, "c": 15.798}, "sites": [["Au", "4a", 0, 0, 0], ["Ta", "4c", 0, 0.5025, 0.25], ["Te", "4c", 0, 0.1578, 0.25], ["Te", "8f", 0, 0.1071, 0.6544], ["Te", "8f", 0, 0.395, 0.5875]], "relaxed_in": "r²SCAN+rVV10", "starting_structure": "a guess, made by putting other elements into another crystal's structure, and relaxing or resizing it with learned potentials", "slab": {"atoms": 56, "thickness_A": 13.4, "surface_cell": {"a": 3.8, "b": 32.39, "gamma": 86.6}}}, "ground_state": {"method": "r²SCAN+rVV10", "program": "dft", "energy_above_hull_meV_per_atom": 0, "magnetic_order": "none"}, "notes_on_the_results": {"notes": ["Another cut of this face gives 0.25 J/m², as the mean of its two sides."]}, "run_times": {"this_property": ["The learned potential PET-OMat, first guess at the structure, which DFT may not use (14 atoms): 11 s on 4 vCPUs (AMD EPYC).", "The learned potential PET-OMat, screening and relaxations of candidate slabs, 3 runs (at most 112 atoms): from 2.2 min (1 face) to 8.3 min (15 faces) on 16 vCPUs (AMD EPYC), summing to 14 min.", "r²SCAN+rVV10 relaxation in a fixed cell, 5 runs (cell with vacuum): from 27 s (28 atoms, 30 k-points, 4 steps) to 10 min (56 atoms, 20 k-points, 12 steps) on 16 vCPUs, summing to 30 min.", "r²SCAN+rVV10 single point, 9 runs: from 34 s (28 atoms, 60 k-points, cell with vacuum) to 5.3 min (56 atoms, 30 k-points, cell with vacuum) on 16 vCPUs, summing to 21 min.", "Together these used 17 vCPU-hours.", "These runs were for 5 cuts of its faces together."]}}